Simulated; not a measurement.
{"formula": "Ba2BiInSe5", "space_group": "Cmc2_1", "property": "relaxed structure and ground state", "method": {"name": "RPBE", "program": "dft", "in_general": "The crystal is relaxed with density functional theory in a plane-wave PAW code, using RPBE, a GGA functional, with spin. DFT starts from a learned potential's guess (PET-MAD or PET-OMat) where that lies near the starting structure, and from the starting structure too where the guess goes far. A few collinear magnetic orders are tried wherever a moment survives, and the relaxation keeps the starting symmetry unless such an order lowers it. All this is at 0 K, for perfectly ordered crystals, without zero-point energy, spin–orbit coupling, a Hubbard U or long-range dispersion forces.", "caveats": ["Spin–orbit coupling, which is left out, may narrow or close this gap. In our tests on 266 insulators with bismuth, pooled over methods from PBE and r²SCAN to hybrids and G₀W₀, it took 0.45 eV off the gap in the median, and up to 1.7."]}, "values": {"volume_Å3_per_atom": 33.1, "density_g_per_cm3": 5.54, "formation_energy_eV_per_atom": -1.18, "band_gap_eV": 1.16, "least_direct_gap_eV": 1.34, "magnetic_order": "none"}, "structure": {"cell": {"a": 4.412, "b": 19.764, "c": 13.668}, "sites": [["Ba", "4a", 0, 0.1142, 0], ["Ba", "4a", 0, 0.1271, 0.3695], ["Bi", "4a", 0, 0.2158, 0.6578], ["In", "4a", 0, 0.4402, 0.2414], ["Se", "4a", 0, 0.0463, 0.6313], ["Se", "4a", 0, 0.2836, 0.0131], ["Se", "4a", 0, 0.3128, 0.3115], ["Se", "4a", 0, 0.3555, 0.6813], ["Se", "4a", 0, 0.4974, 0.9083]], "relaxed_in": "RPBE", "starting_structure": "a measured one from the Crystallography Open Database", "before_relaxation": {"space_group": "Cmc2_1", "cell": {"a": 4.328, "b": 19.117, "c": 13.181}, "sites": [["Ba", "4a", 0, 0.1128, 0], ["Ba", "4a", 0, 0.1284, 0.3758], ["Bi", "4a", 0, 0.218, 0.6638], ["In", "4a", 0, 0.4408, 0.2426], ["Se", "4a", 0, 0.0444, 0.6325], ["Se", "4a", 0, 0.2837, 0.0185], ["Se", "4a", 0, 0.3123, 0.321], ["Se", "4a", 0, 0.3587, 0.6855], ["Se", "4a", 0, 0.4965, 0.9127]]}}, "measured": ["Measured at an unlisted temperature: a = 4.328 Å, b = 19.117 Å and c = 13.181 Å (Lin et al., Journal of Materials Chemistry, 2012; COD 7215114). The relaxed volume is 9.3% larger. In the measured cell, the relaxed fractional coordinates put every atom within 0.07 Å of its measured place."], "notes_on_the_results": {"notes": ["Relaxed Ba₂BiInSe₅: space group Cmc2_1, 18 atoms in the primitive cell, 33.10 Å³ per atom, 5.54 g/cm³", "Neighbours: Ba1 and Ba2 have 8 Se at 3.35 to 3.92 Å. Bi has 6 Se at 2.78 to 3.37 Å [BiSe₆ octahedron, uneven bonds, angles 84 to 96°]. In has 4 Se (1 at 2.59, 2 at 2.68 and 1 at 2.69 Å) [InSe₄ tetrahedron, angles 98 to 116°]. Se1 has 2 In at 2.68 Å (111° apart), 1 Bi at 3.37 Å and 2 Ba at 3.64 and 3.92 Å. Se2 has 2 Bi at 2.96 Å (96° apart) and 3 Ba (1 at 3.35 and 2 at 3.44 Å). Se3 has 1 In at 2.69 Å, 2 Bi at 3.10 Å and 3 Ba (2 at 3.69 and 1 at 3.76 Å). Se4 has 1 Bi at 2.78 Å and 4 Ba (2 at 3.37 and 2 at 3.41 Å). Se5 has 1 In at 2.59 Å and 4 Ba (2 at 3.35 and 2 at 3.43 Å). The shortest Bi–In distance is 3.96 Å.", "Formation energy: −1.180 eV per atom, from bcc Ba (space group Im-3m), rhombohedral Bi (space group R-3m), tetragonal In (space group I4/mmm) and trigonal Se (space group P3_121).", "Magnetism: no moments survive from a start with parallel spins.", "Band gap (RPBE): 1.16 eV, indirect, from a point near k = (0.26, 0.98, 0) to Γ. The least direct gap is 1.34 eV, at Γ. Spin–orbit coupling, which is left out, may narrow or close this gap. In our tests on 266 insulators with bismuth, pooled over methods from PBE and r²SCAN to hybrids and G₀W₀, it took 0.45 eV off the gap in the median, and up to 1.7. Here k is in the reciprocal axes of the conventional cell."]}, "run_times": {"this_calculation": ["RPBE single point, 2 runs (18 atoms): 35 s (20 k-points, spin-polarised) and 1.7 min (80 k-points) on 4 vCPUs.", "RPBE relaxation (18 atoms, 20 k-points, 8 steps): 39 s on 4 vCPUs (AMD EPYC).", "RPBE single point with band energies (18 atoms, 20 k-points, bands at 54 k-points): 29 s on 16 vCPUs (AMD EPYC).", "RPBE single point with band energies, 2 runs (18 atoms, 20 k-points): 44 s (bands at 19 k-points) and 70 s (bands at 14 k-points) on 4 vCPUs.", "Together these used 27 vCPU-minutes."]}}